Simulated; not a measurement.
{"formula": "Co25Si9", "space_group": "P-3", "property": "magnetic ground state among collinear orders", "method": {"name": "r²SCAN", "program": "dft", "known_error": "On metals of V to Ni other than oxides and halides in our tests, it told rightly whether a magnet has a net moment or is an antiferromagnet in 82 of 96, made strong magnets' net moments 14% too large on average, and gave moments to 13 of 22 that have no magnetic order. Its competing phases and elements may have used any of our builds. Put on one zero, their energies agreed within 0.13 meV per atom in nine of ten, but about one magnetic run in fifty ended in another state."}, "notes": ["The moments are spins alone, and a site's is that within a sphere whose radius is about 0.4 of its atom's shortest bond.", "A label such as Co1 counts that element's sites, in the structure's order.", "Moments that are too large can reverse the polarisation's sign, as they do in iron.", "r²SCAN puts the magnetic metals Cr, Fe and Co too low in energy beside many of their compounds, so one that has been made can seem unstable, most of all where that element is among its competing phases.", "In our tests r²SCAN made most magnetic metals' net moments too large, a few by over half. A weak moment can be several times too large, and even a large one may not be real."], "caution": "Some of these results are doubtful; see the notes after them.", "values": {"magnetic_order": "ferromagnetic", "kind_of_order_is_decided_in_this_method": true, "net_moment_μB_per_formula_unit": 29.42, "magnetisation_T": 0.94, "site_moments_μB": {"Co1": 2.16, "Co2": 1.15, "Co3": 1.59, "Co4": 0.51, "Co5": 1.0, "Co6": 1.32, "Co7": 1.63, "Si1": -0.07, "Si2": -0.06, "Si3": -0.05}, "spin_polarisation_at_fermi_level_percent": -45, "list_of_orders": [{"order": "parallel spins", "energy_meV_per_magnetic_atom": 0}, {"order": "spins opposed in none of the Co1–Co6 pairs at 2.35 Å, none of the Co1–Co2 pairs at 2.39 Å, none of the Co6–Co7 pairs at 2.42 Å and all of the Co5–Co7 pairs at 2.52 Å", "energy_meV_per_magnetic_atom": 13.1}, {"order": "spins opposed in none of the Co1–Co6 pairs at 2.35 Å, none of the Co1–Co2 pairs at 2.39 Å, half of the Co6–Co7 pairs at 2.42 Å and all of the Co5–Co7 pairs at 2.52 Å", "energy_meV_per_magnetic_atom": 42}, {"order": "spins opposed in all of the Co1–Co6 pairs at 2.35 Å, all of the Co1–Co2 pairs at 2.39 Å, none of the Co6–Co7 pairs at 2.42 Å and all of the Co5–Co7 pairs at 2.52 Å", "energy_meV_per_magnetic_atom": 54}]}, "structure": {"cell": {"a": 6.66, "c": 9.482}, "sites": [["Co", "1a", 0, 0, 0], ["Co", "2c", 0, 0, 0.2516], ["Co", "2d", "1/3", "2/3", 0.0936], ["Co", "2d", "1/3", "2/3", 0.7422], ["Co", "6g", 0.035, 0.3378, 0.5752], ["Co", "6g", 0.0409, 0.6841, 0.9312], ["Co", "6g", 0.0762, 0.407, 0.3124], ["Si", "1b", 0, 0, 0.5], ["Si", "2d", "1/3", "2/3", 0.4918], ["Si", "6g", -0.0006, 0.6637, 0.1792]], "relaxed_in": "r²SCAN", "starting_structure": "a guess, made by putting other elements into another crystal's structure, and relaxing or resizing it with learned potentials"}, "ground_state": {"method": "r²SCAN", "program": "dft", "energy_above_hull_meV_per_atom": 38}, "notes_on_the_results": {"notes": ["By their coarse meshes of k-points, the list's energies can be several meV off.", "The polarisation is averaged over about 0.1 eV, and is negative since it favours the minority spin.", "This is the lowest state found from 48 collinear starts. The list's distances and energies, per Co, are from rougher runs with fewer k-points, on the structure relaxed from parallel spins. With the two compared states relaxed and with the full k-points, the best other state lies 10.5 meV per Co higher. The list leaves out further states, from +44 up."]}}